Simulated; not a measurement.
{"formula": "La2ZrO5", "space_group": "Pnma", "property": "lattice thermal conductivity", "of": {"temperature_K": 600}, "method": {"name": "the phonons' Boltzmann equation with three-phonon, four-phonon and isotope scattering, and wave-like tunnelling between branches, on forces from r²SCAN", "program": "The DFT code, phono3py 4.13 and FourPhonon 1.3, with our own scripts for the force constants", "known_error": "In our tests near 300 K, some in PBEsol, crystals that were too anharmonic for this method or had imaginary modes came out at 0.3 to 4 times the measured value."}, "notes": ["The crystal is taken as perfectly ordered, and any mixing of its elements on one kind of site, as in a solid solution, would usually lower the conductivity, and greatly if their masses differ widely.", "An element's sites are numbered in the order in which the structure lists them.", "Wavevectors q are in the reciprocal axes of the conventional cell.", "The remaining notes are on the crystal's structure and ground state.", "The gap in r²SCAN is typically 20 to 30% too narrow, by our tests."], "caution": "Some of these results are doubtful; see the notes after them.", "values": {"conductivity_W_per_m_K": null}, "structure": {"cell": {"a": 7.765, "b": 3.907, "c": 16.525}, "sites": [["La", "4c", 0.1159, 0.25, 0.0832], ["La", "4c", 0.1322, 0.25, 0.7433], ["Zr", "4c", 0.1236, 0.25, 0.4289], ["O", "4c", 0.2882, 0.25, 0.3323], ["O", "4c", 0.3516, 0.25, 0.4986], ["O", "4c", 0.3922, 0.25, 0.6738], ["O", "4c", 0.4059, 0.25, 0.9671], ["O", "4c", 0.413, 0.25, 0.1518]], "relaxed_in": "r²SCAN", "starting_structure": "a calculated one from the Alexandria database"}, "ground_state": {"method": "r²SCAN", "program": "dft", "energy_above_hull_meV_per_atom": 20, "magnetic_order": "none"}, "notes_on_the_results": {"notes": ["The conductivity isn't settled, since at 600 K the calculated widths of its phonons are on average 14.5% of their frequencies, and we trust this perturbation theory only up to 8%. The fitted force constants give no imaginary phonon.", "The solution itself came to 1.30 W/(m K), as a mean over directions. That and the figures below may be far off, and count as no values. In our tests, crystals that were too anharmonic mostly came out at 0.4 to 0.9 times their measured conductivities, but CuI at 4 times. The force constants were fitted to the forces in 46 randomly displaced supercells, with Born charges found by perturbation theory with r²SCAN.", "By direction, the solution came to 1.22 W/(m K) along a, 1.60 along b and 1.09 along c.", "The heat capacity is 2.51 MJ/(m³ K). In displacements as large as classical thermal motion's, the cubic forces are 21% of the harmonic ones. The strongest bonds set that figure, which says little of a loosely held atom. Over all the modes, most of which carry little heat, the phonons' widths are on average 14.5% of their frequencies. Four-phonon collisions make 20% of the scattering of those that carry the heat.", "Half of the heat is carried by phonons below 65 cm⁻¹, and nine tenths below 516, in a spectrum that reaches 736. Half is carried by free paths of over 5.1 nm, in modes that hold 0.41% of the heat capacity. Half is carried by phonons that are faster than 2.8 km/s, and half by those that live longer than 1.6 ps. These medians follow whichever modes still carry the heat, so more scattering can raise them.", "By frequency, in steps of 100 cm⁻¹ from zero, the shares of the heat are 64, 13, 4, 5, 3 and 6%, with 5% above 600. By branch, counted from the lowest at each wavevector, the first 6 carry 29, 13, 4, 1, 2 and 1%, and the other 90 together 50%.", "These are the 8 modes with the largest shares of the heat on this mesh of 165 wavevectors, each with its number of equivalent wavevectors, its frequency, speed and lifetime, and their joint share: branch 1 at q = (1/5, 0, 0), ×2, 27 cm⁻¹, 3.0 km/s, 36 ps, 11.8%; branch 1 at q = (0, 1/11, 0), ×2, 23 cm⁻¹, 2.9 km/s, 30 ps, 7.5%; branch 2 at q = (0, 0, 1/3), ×2, 24 cm⁻¹, 3.5 km/s, 15 ps, 4.7%; branch 1 at q = (0, 1/11, 1/3), ×4, 30 cm⁻¹, 2.7 km/s, 9.5 ps, 3.6%; branch 2 at q = (0, 1/11, 1/3), ×4, 31 cm⁻¹, 2.9 km/s, 8.5 ps, 3.5%; branch 1 at q = (0, 0, 1/3), ×2, 21 cm⁻¹, 3.0 km/s, 12 ps, 3.1%; branch 7 at q = (0, 1/11, 1/3), ×4, 66 cm⁻¹, 5.3 km/s, 2.0 ps, 2.9%; branch 7 at q = (1/5, 1/11, 0), ×4, 68 cm⁻¹, 4.3 km/s, 2.1 ps, 2.2%. The modes nearest Γ also stand for the longer waves that the mesh misses, so their shares, and those of the lowest frequencies, depend on the mesh. The four-phonon rates are sampled at random, so the lifetime and share of a mode that is scattered mostly that way can be far off.", "It would be 21% higher without four-phonon scattering, the same with one isotope of each element, and the same by relaxation times. Tunnelling between modes gives 53% of it, or 0.69 W/(m K), which is left out of the shares of the heat above. Our own correction for the longest sound waves, which phono3py's mesh samples poorly, gives 9% of the conductivity. In grains of 100 nm, whose walls scatter every phonon, it is 1.19 W/(m K), or 92% as much. Of the heat in those grains, tunnelling aside, half is carried below 81 cm⁻¹ and nine tenths below 543, and the lowest three branches carry 35%. With the bulk crystal's tunnelling, the conductivity within such a grain is 1.06 W/(m K) along a, 1.48 along b and 1.01 along c. Tunnelling isn't calculated again for the mean values without four-phonon scattering, with one isotope of each element and in grains, but is held at 0.69 W/(m K).", "By the fitted force constants, the lowest optical mode at Γ is 57 cm⁻¹, moving the atoms mostly along a, with 88% of its kinetic energy on La (65% on La1 and 24% on La2); and the lowest mode of the waves that double the cell, at q = (0, 0, 1/2), is 31 cm⁻¹, moving the atoms mostly along a, with 64% of its kinetic energy on La (32% on La1 and 32% on La2), 20% on Zr and 17% on O. Under 40 cm⁻¹ the fit can be off by tens of cm⁻¹, and can hide a weak instability.", "At 600 K its phonons are strongly damped. Heat then also shifts their frequencies, which is left out, and can change the value by a third or more.", "A separate calculation of its harmonic spectrum, by frozen waves, found no imaginary mode at its own wavevectors."]}, "run_times": {"this_property": ["Drawing of randomly displaced supercells: 2 s on 4 vCPUs (AMD EPYC).", "r²SCAN single point, 50 runs: from 17 s (96 atoms, 4 k-points) to 46 s (160 atoms, 3 k-points) on 16 vCPUs (AMD EPYC), summing to 22 min.", "r²SCAN DFPT permittivity and Born charges with their ground state (32 atoms, 16 k-points, further k-points of its own for the field's response): 36 s on 16 vCPUs (AMD EPYC).", "phono3py and FourPhonon, phonon Boltzmann transport with three-phonon scattering and randomly sampled four-phonon processes, after a fit of force constants to given forces (32 atoms, 165 three-phonon q-points): 5.2 min on 16 vCPUs (AMD EPYC).", "Together these used 7.5 vCPU-hours."]}}